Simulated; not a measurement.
{"formula": "MnTiTe4", "space_group": "C2/m", "property": "relaxed structure and formation energy", "method": {"name": "r²SCAN+rVV10", "program": "dft", "known_error": "On layered crystals in our tests, it missed measured formation enthalpies by 0.08 eV per atom and volumes by 1.9% on average. Its competing phases and elements may have used any of our builds. Put on one zero, their energies agreed within 0.13 meV per atom in nine of ten, but about one magnetic run in fifty ended in another state."}, "notes": ["A learned potential took the relaxation's first steps, and DFT finished it. No distortion of lower symmetry was looked for, except any that an order of spins or orbitals brings, so the crystal may be unstable against one.", "The values with spin–orbit coupling rest on a further run, with no atom moved and the spins started along c. All the others leave it out.", "The hull is built from a list of measured and predicted phases of these elements, in the same method. Most of those were relaxed by a learned potential and then loosely by DFT, which in a few left the potential's cell as it was.", "In our tests the cohesive energies of 22 transition metals missed by 0.4 eV per atom on average, and a compound carries its elements' errors in proportion.", "The states at the Fermi level are averaged over about 0.1 eV.", "A label such as Te1 counts that element's sites, in the structure's order.", "The formation energy is relative to antiferromagnetic δ-Mn (lower in r²SCAN+rVV10 than its usual form), ω-Ti (lower in r²SCAN+rVV10 than its usual form) and trigonal Te.", "r²SCAN+rVV10 can give a metal moments that are too large, or that the real one lacks, and can choose the wrong order."], "values": {"formation_energy_eV_per_atom": -0.595, "energy_above_hull_meV_per_atom": 26, "cohesive_energy_eV_per_atom": 3.66, "band_gap_eV": 0.0, "states_at_fermi_level_per_eV_per_atom": 0.4, "unenhanced_sommerfeld_coefficient_mJ_per_K2_per_mol_of_atoms": 0.94, "density_g_per_cm3": 6.28, "volume_Å3_per_atom": 27.04, "magnetic_order": "ferromagnetic", "kind_of_order_is_decided_in_this_method": true, "net_moment_μB_per_formula_unit": 3.42, "formation_energy_with_spin_orbit_eV_per_atom": -0.596, "band_gap_with_spin_orbit_eV": 0.0, "states_at_fermi_level_with_spin_orbit_per_eV_per_atom": 0.4, "dimensions_of_bonding": 2, "is_polar": false, "nearest_neighbours_Å": {"Mn–Te": 2.72, "Ti–Te": 2.74}, "neighbours": {"Mn": "6 Te (2 at 2.72 and 4 at 2.74 Å) [MnTe₆ octahedron]", "Ti": "6 Te (2 at 2.74 and 4 at 2.76 Å) [TiTe₆ octahedron]", "Te1": "1 Mn at 2.72 Å and 2 Ti at 2.76 Å", "Te2": "1 Ti at 2.74 Å and 2 Mn at 2.74 Å"}, "shortest_distances_of_other_pairs_Å": {"Mn–Ti": 3.83, "Mn–Mn": 3.86, "Ti–Ti": 3.86}, "lowest_mixture_of_other_formulas": [{"formula": "MnTe2", "space_group": "P-3m1", "share_of_atoms": 0.5, "formation_energy_eV_per_atom": -0.41, "structure_is_by_analogy": true}, {"formula": "TiTe2", "space_group": "P-3m1", "share_of_atoms": 0.5, "formation_energy_eV_per_atom": -0.831}], "energy_above_that_mixture_meV_per_atom": 26}, "structure": {"cell": {"a": 14.303, "b": 3.859, "c": 6.607, "beta": 117.13}, "sites": [["Mn", "2a", 0, 0, 0], ["Ti", "2d", 0, 0.5, 0.5], ["Te", "4i", 0.1276, 0, 0.4558], ["Te", "4i", 0.3728, 0, 0.0393]], "relaxed_in": "r²SCAN+rVV10", "before_relaxation": {"source": "a calculated one from the Alexandria database", "space_group": "C2/m", "cell": {"a": 15.459, "b": 3.745, "c": 6.451, "beta": 114.18}, "sites": [["Mn", "2a", 0, 0, 0], ["Ti", "2d", 0, 0.5, 0.5], ["Te", "4i", 0.1212, 0, 0.4453], ["Te", "4i", 0.382, 0, 0.042]]}}, "notes_on_the_results": {"notes": ["Through its 6 Te, Mn shares edges with 2 Mn and 4 Ti. Through its 6 Te, Ti shares edges with 4 Mn and 2 Ti.", "The strongest bonds, judged by their lengths, form layers, and the shortest contact between those is Te–Te at 3.80 Å.", "Another structure of this formula, one built by analogy with a form of TiTaTe₄, in space group P-3m1, lies 12 meV per atom below the crystal. That structure has a formation energy of −0.607 eV per atom and 27.1 Å³ per atom, and is listed with 6 atoms in its primitive cell. On its own mesh of k-points, that structure's gap is zero in r²SCAN+rVV10 (a full calculation may find another magnetic order, and a gap that differs by about 1 eV).", "The MnTe₂ in the mixture lies 5 meV per atom below a measured form, which is in space group Pa-3 (COD 1011352)."]}, "run_times": {"relaxation_and_ground_state": ["The learned potential PET-OMat, first guess at the structure, which DFT may not use (6 atoms): 12 s on 4 vCPUs (AMD EPYC).", "r²SCAN+rVV10 single point, 2 runs (6 atoms, spin-polarised): 21 s (60 k-points) and 24 s (192 k-points, light settings) on 4 vCPUs (Intel Xeon).", "r²SCAN+rVV10 single point, 16 runs (spin-polarised, light settings): from 5 s (12 atoms, 96 k-points) to 31 s (12 atoms, 120 k-points) on 16 vCPUs, summing to 3.4 min.", "r²SCAN+rVV10 relaxation, 8 runs (spin-polarised): from 17 s (6 atoms, 240 k-points, 2 steps) to 3.8 min (24 atoms, 192 k-points, 6 steps) on 16 vCPUs (Intel Xeon), summing to 12 min.", "r²SCAN+rVV10 single point with band energies (6 atoms, 768 k-points, bands at 372 k-points, spin-polarised): 16 s on 16 vCPUs (AMD EPYC).", "r²SCAN+rVV10 single point with density of states (6 atoms, 135 k-points, 1,080-point k-mesh for the density of states, spin-polarised): 22 s on 16 vCPUs (Intel Xeon).", "r²SCAN+rVV10+SOC single point with density of states (6 atoms, 135 k-points, 1,080-point k-mesh for the density of states): 92 s on 16 vCPUs (Intel Xeon).", "Together these used 4.8 vCPU-hours."]}}